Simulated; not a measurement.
{"formula": "Au2Ga2Sn", "space_group": "P6_3/mmc", "property": "surface energy and work function", "of": {"face": "(1 0 -1 0)", "termination": "half a plane of Sn, with AuGa at 1.24 Å beneath it as cut"}, "method": {"name": "r²SCAN on a slab", "program": "dft", "known_error": "In our r²SCAN tests, work functions were 0.2 eV too low on average and up to 0.7 (37 faces of 16 crystals), and five elements' mean surface energies within 21% of measurement; compounds' are untested."}, "notes": ["The surface stress is rough: in our test on one face of a metal, it went from 0.8 to 1.9 N/m with the mesh and the thickness.", "The cut leaves half of one plane on each side, and a face that ends in a whole plane can have very different values.", "The cut breaks 14.5 Ga–Sn (3.43 Å), 7.3 Au–Ga (2.64 Å), 7.3 Au–Sn (2.87 Å) and 3.6 Ga–Ga (2.99 Å) bonds per nm², for the two new faces together.", "The slab is bare and stoichiometric. A learned potential (PET-OMat) chose its cut and starting positions, from which r²SCAN relaxed it. A reconstruction may have been missed, and no other thickness was tried.", "The values leave out spin–orbit coupling."], "values": {"surface_energy_J_per_m2": 0.72, "work_function_eV": 4.35, "tensile_surface_stress_averaged_over_directions_N_per_m": -0.8, "outer_atoms_move_out_from_slab_middle_A": {"Sn": -0.29}}, "structure": {"cell": {"a": 4.28, "c": 12.853}, "sites": [["Au", "4f", "1/3", "2/3", 0.1368], ["Ga", "4f", "1/3", "2/3", 0.5652], ["Sn", "2b", 0, 0, 0.25]], "relaxed_in": "r²SCAN", "starting_structure": "a calculated one, made by putting other elements into a structure from the Materials Project or the Crystallography Open Database and relaxing it with the learned potential PET-OMat", "slab": {"atoms": 30, "thickness_A": 11.1, "surface_cell": {"a": 4.28, "b": 12.85, "gamma": 90.0}}}, "ground_state": {"method": "r²SCAN", "program": "dft", "energy_above_hull_meV_per_atom": 0, "magnetic_order": "none"}, "run_times": {"this_property": ["The learned potential PET-OMat, first guess at the structure, which DFT may not use (10 atoms): 8 s on 4 vCPUs (Intel Xeon).", "The learned potential PET-OMat, screening and relaxations of candidate slabs, 3 runs (at most 112 atoms): from 31 s (1 face) to 4.3 min (15 faces) on 16 vCPUs, summing to 5.9 min.", "r²SCAN relaxation in a fixed cell, 2 runs (cell with vacuum): 24 s (10 atoms, 81 k-points, 5 steps) and 5.9 min (30 atoms, 27 k-points, 6 steps) on 4 vCPUs.", "r²SCAN relaxation in a fixed cell, 2 runs (30 atoms, 27 k-points, cell with vacuum): 2.2 min (7 steps) and 2.9 min (5 steps) on 16 vCPUs (Intel Xeon).", "r²SCAN single point, 4 runs (10 atoms): from 16 s (169 k-points, cell with vacuum) to 1.9 min (988 k-points) on 4 vCPUs (AMD EPYC), summing to 3.8 min.", "r²SCAN single point, 3 runs (30 atoms, cell with vacuum): from 28 s (65 k-points) to 3.5 min (52 k-points) on 16 vCPUs, summing to 5.3 min.", "Together these used 5.0 vCPU-hours.", "These runs were for 4 cuts of its faces together."]}}